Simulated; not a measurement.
{"formula": "Tb3GaO6", "space_group": "Cmc2_1", "property": "dielectric response", "method": {"name": "r²SCAN perturbation theory, at 0 K", "program": "our DFT code", "known_error": "In our tests against measurements, in r²SCAN, electronic permittivities of main-group and closed-shell compounds were typically 4% too high (65 crystals), and static ones under 20 were 4% off (85, mostly measured at room temperature); in oxides with 4f in the core, three electronic ones were within 7% and four static ones under 30 were 1 to 22% off."}, "notes": ["The indices and the reflectance, at normal incidence, hold well below the gap and above the vibrations, and the polarisability is by Clausius and Mossotti's relation. A single permittivity is a mean over directions, and the single index and the reflectance follow from the mean electronic permittivity. The principal indices are listed lowest first, and the birefringence is their spread.", "Tensors have x along a and y in the plane of a and b, and a Born tensor is that of the atom at its site's listed position, with a row for each direction of the field. An element's sites are numbered in the structure's order.", "The listed frequencies are harmonic, at Γ and transverse, with each degenerate set given once. Stability away from Γ wasn't calculated.", "The static permittivity is for a cell that keeps its shape, so it leaves out any part from a piezoelectric strain.", "The remaining notes are on the crystal's structure and ground state.", "Tb is calculated as trivalent, with its 4f electrons held in the core, so their moment and levels are left out. Its PAW file is pslibrary's, regenerated with an added f projector that was set by agreement with VASP.", "Tb's filled 4f level can really lie above the anions' bands, and narrow the gap greatly.", "The gap in r²SCAN is usually too narrow, unless a real 4f level lies inside it."], "structure": {"cell": {"a": 8.885, "b": 11.135, "c": 5.429}, "sites": [["Tb", "4a", 0, 0.1026, 0], ["Tb", "8b", 0.1929, 0.3946, 0.0473], ["Ga", "4a", 0, 0.3071, 0.5786], ["O", "4a", 0, 0.2841, 0.2439], ["O", "4a", 0, 0.4606, 0.7187], ["O", "8b", 0.1573, 0.237, 0.7549], ["O", "8b", 0.1601, 0.0158, 0.2747]], "relaxed_in": "r²SCAN", "starting_structure": "a measured one from the Crystallography Open Database"}, "values": {"static_permittivity": 13.4, "electronic_permittivity": 3.9, "ionic_permittivity": 9.53, "refractive_index": 1.98, "principal_refractive_indices": [1.962, 1.967, 1.999], "birefringence": 0.037, "reflectance_below_the_gap": 0.108, "electronic_polarisability_Å3_per_formula_unit": 15.8, "static_permittivity_tensor": [[13.8, 0, 0], [0, 13.2, 0], [0, 0, 13.3]], "electronic_permittivity_tensor": [[3.87, 0, 0], [0, 3.85, 0], [0, 0, 4.0]], "born_charges_e": [{"site": "Tb1", "mean": 3.74, "tensor": [[3.67, 0, 0], [0, 3.68, -0.16], [0, -0.11, 3.87]]}, {"site": "Tb2", "mean": 3.81, "tensor": [[3.89, 0.33, 0.2], [0.23, 3.79, -0.03], [0.12, -0.07, 3.76]]}, {"site": "Ga", "mean": 2.67, "tensor": [[2.45, 0, 0], [0, 2.59, -0.11], [0, -0.01, 2.98]]}, {"site": "O1", "mean": -2.31, "tensor": [[-2.04, 0, 0], [0, -2.2, 0], [0, -0.04, -2.69]]}, {"site": "O2", "mean": -2.21, "tensor": [[-2.21, 0, 0], [0, -2.42, 0.16], [0, 0.21, -2.01]]}, {"site": "O3", "mean": -2.27, "tensor": [[-2.24, 0.26, 0.07], [0.32, -2.44, -0.24], [0.19, -0.24, -2.14]]}, {"site": "O4", "mean": -2.48, "tensor": [[-2.59, -0.08, -0.22], [-0.04, -2.17, -0.14], [-0.13, -0.11, -2.69]]}], "infrared_active_frequencies_cm-1": [100, 109, 114, 115, 126, 130, 135, 161, 162, 174, 183, 187, 197, 216, 226, 242, 246, 251, 308, 312, 317, 340, 349, 354, 355, 358, 360, 368, 404, 418, 429, 432, 454, 492, 525, 555, 566, 580, 587, 592, 619, 641, 646, 673], "permittivity_that_each_adds": [0.04, 0.05, 0.17, 0.05, 0.0, 0.01, 0.01, 0.0, 0.85, 1.05, 0.41, 0.29, 0.01, 0.08, 0.02, 0.0, 0.0, 0.07, 0.25, 1.71, 1.86, 0.15, 0.2, 0.0, 1.17, 0.02, 0.09, 0.16, 0.11, 0.22, 0.06, 0.05, 0.01, 0.0, 0.0, 0.01, 0.12, 0.0, 0.0, 0.12, 0.11, 0.0, 0.0, 0.0], "other_optical_frequencies_cm-1": [75, 117, 134, 143, 174, 245, 298, 357, 379, 390, 429, 565, 613], "highest_polar_longitudinal_frequency_cm-1": 683}, "ground_state": {"method": "r²SCAN", "program": "our DFT code", "energy_above_hull_meV_per_atom": 0, "magnetic_order_without_4f_moments": "none"}, "notes_on_the_results": {"notes": ["Of the 9.53 that the ions add to the mean permittivity, 1.86 comes from the vibration at 317 cm⁻¹ (kinetic energy 82% O and 11% Ga), 1.71 from that at 312 cm⁻¹ (82% O and 11% Ga) and 1.17 from that at 355 cm⁻¹ (87% O). The lowest vibration that adds 0.1 or more is at 114 cm⁻¹ (95% Tb), and adds 0.17. The polar vibrations' mean frequency, weighted by what each adds and taken over inverse squares, is 239 cm⁻¹.", "The lowest optical vibration's kinetic energy is 81% Tb and 13% Ga, and the highest one's 95% O."]}, "run_times": {"this_property": ["Our DFT code, r²SCAN DFPT Γ-point phonons, permittivity and Born charges with their ground state (20 atoms, 48 k-points, 96-point k-mesh for the field's response in a reduced basis): 1.7 min on one H100 GPU."]}}